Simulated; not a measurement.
{"formula": "C4H8CuF2N2O2", "space_group": "P2_1/c", "property": "orbital make-up of the electronic states", "method": {"name": "r²SCAN+rVV10, with Löwdin's projections of the states", "program": "our DFT code", "known_error": "In our tests on 61 crystals, our DFT code and VASP agreed within 0.05 eV on a centre and 1 point on a share nine times in ten, but another choice of orbitals often changes a share by 10 to 60% of itself, and typically moves a centre by 0.1 eV, or by 0.3 for an early metal's d and 0.7 for a metal's p."}, "notes": ["Our DFT code projects the states on free atoms' orbitals, made orthogonal by Löwdin's method, and our own script averages over energy, so counts and shares are approximate.", "A shell's centre is the mean energy of the middle 80% of its filled states, over all its element's atoms, and its marks are the means around their 10% and 90% points. Its count includes its share of the bonds, so a formally empty shell has one too.", "What a shell has below the lowest energy that is counted, as in the 2s bands of N, O and F, is left out, so its count can be short.", "Energies are from the valence-band top, and states are counted down to −12 eV. A shell may have gaps between its marks, so its centre is a mean and needn't be a level. Weight in a distant band can pull a mark far out, and the centre too.", "The shares of the highest filled and the lowest empty state are means over any states that are degenerate with them. Those within 0.3 eV can differ, since a flatter band nearby can outweigh that state.", "The rest of the states lies in shells that aren't named, such as most elements' outer s, or in no orbital, as between the atoms. Most metals' empty p shells aren't projected on, so their neighbours' counts and shares take in part of that weight.", "The remaining notes are on the crystal's structure and ground state.", "r²SCAN binds monovalent Cu in oxides too weakly against divalent Cu and the metal, by about 0.1 eV for each Cu atom in our test against measurement. So it makes Cu₂O unstable against CuO and Cu, though the real one is stable.", "Without a U, the gap in r²SCAN+rVV10 of a compound with moments on an open d shell can be several times too narrow.", "r²SCAN+rVV10 can choose the wrong magnetic order, or give one to a crystal that really has none."], "caution": "The crystal's structure or ground state is in some doubt; see the notes after the results.", "structure": {"cell": {"a": 7.511, "b": 7.39, "c": 6.753, "beta": 114.87}, "sites": [["N", "4e", 0.3212, 0.0335, 1.0089], ["H", "4e", 0.0483, 0.1152, 0.3652], ["H", "4e", 0.1051, 0.5908, 0.89], ["H", "4e", 0.2496, 0.1807, 0.7247], ["H", "4e", 0.4274, 0.6195, 0.7913], ["Cu", "2a", 0, 0, 0], ["C", "4e", 0.3614, 0.0993, 0.8481], ["C", "4e", 0.4601, 0.5659, 0.6607], ["O", "4e", 0.1173, 0.0219, 0.3172], ["F", "4e", 0.0594, 0.7426, 0.034]], "relaxed_in": "r²SCAN+rVV10", "starting_structure": "a measured one from the Crystallography Open Database"}, "values": {"filled_shells": {"N 2p": {"electrons_per_atom": 3.2, "centre_eV": -4.67, "lower_mark_eV": -8.6, "upper_mark_eV": -1.6}, "H 1s": {"electrons_per_atom": 0.5, "centre_eV": -7.31, "lower_mark_eV": -9.1, "upper_mark_eV": -4.3}, "Cu 3d": {"electrons_per_atom": 9.2, "centre_eV": -2.47, "lower_mark_eV": -5.1, "upper_mark_eV": -0.9}, "C 2p": {"electrons_per_atom": 2.4, "centre_eV": -5.76, "lower_mark_eV": -8.8, "upper_mark_eV": -2.2}, "O 2p": {"electrons_per_atom": 5.0, "centre_eV": -5.7, "lower_mark_eV": -8.9, "upper_mark_eV": -2.7}, "F 2p": {"electrons_per_atom": 5.7, "centre_eV": -4.28, "lower_mark_eV": -6.4, "upper_mark_eV": -2.7}}, "shares_within_0.3_eV_of_the_valence_band_top_percent": {"Cu 3d": 60, "N 2p": 19, "F 2p": 5, "C 2p": 4, "O 2p": 2, "H 1s": 2, "the rest": 8}, "shares_within_0.3_eV_of_the_conduction_band_bottom_percent": {"Cu 3d": 71, "O 2p": 13, "F 2p": 10, "N 2p": 1, "the rest": 4}, "shares_of_the_highest_filled_state_percent": {"Cu 3d": 54, "N 2p": 21, "C 2p": 6, "F 2p": 5, "H 1s": 3, "O 2p": 3, "the rest": 9}, "shares_of_the_lowest_empty_state_percent": {"Cu 3d": 70, "O 2p": 12, "F 2p": 11, "C 2p": 1, "N 2p": 1, "H 1s": 1, "the rest": 4}}, "ground_state": {"method": "r²SCAN+rVV10", "program": "our DFT code", "energy_above_hull_meV_per_atom": 206, "magnetic_order": "antiferromagnetic"}, "notes_on_the_results": {"notes": ["The remaining notes are on the crystal's structure and ground state.", "Its volume ends 8% smaller than in the measured structure from which it began. The calculation leaves out thermal and zero-point expansion.", "Started from a learned potential's guess instead, DFT relaxes the crystal into another form, with space group P2_1/c and 8.69 Å³ per atom, which is 6 meV per atom lower, and which the energy above the hull doesn't count."]}, "run_times": {"this_property": ["Our DFT code, r²SCAN+rVV10 single point with density of states (38 atoms, 4×4×4 k-mesh, 576-point k-mesh for the density of states, spin-polarised): 2.4 min on 16 vCPUs (AMD EPYC)."]}}